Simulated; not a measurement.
{"material": "amorphous SiO₂/largely crystalline HfO₂ with an oxide layer of 75% Nb and 25% Sc", "family": "dipole layers between amorphous silica and largely crystalline hafnia", "design": {"dopant": "Sc", "codopant": "Nb", "share": 75}, "added_cations_1e14_per_cm2": {"Nb": 5.44, "Sc": 1.81}, "method": "Learned potentials made this structure. NEP89 quenched the two films, and PET-MAD relaxed them, and then, with every mass set to 25 u, melted the middle of the stack at 5000 K, held it at 3200 K for 4.5 ps, cooled it to 1400 K in 9 ps and then to 100 K, and relaxed it. r²SCAN at 500 eV (PAW, Γ point, dipole correction) then relaxed it for up to 12 steps, towards 0.12 eV/Å. Atoms tagged 0 stayed where the potentials put them, and those tagged 2 moved as one body. The undoped stacks' and crystalline oxides' values were calculated beforehand in the DFT code, with the same PAW files. A threshold shift is the vacuum step of a blank, which is the same stack with a layer of HfO₂, less this stack's.", "check_against_measurements": "This method missed its check: for six elements, differences between mean shifts were 0.32 V off, where 0.25 was allowed and predicting no change gives 0.44. That supports a large change's direction, and not its size. The other quantities are unchecked. No measured shift was compared for Nb. Measured with Sc alone, in other stacks: −0.05 V for a whole film of its oxide, with fixed charge taken out (Adachi et al., ECS Transactions 11(4), 157, 2007).", "limits": "There is no silicon channel, gate metal or fixed charge, and the layer was put at the interface by hand. The potentials have no explicit long-range electrostatics. PET-MAD's energies favour large dipoles more than r²SCAN's do, so it probably exaggerates differences between layers. The slab's free faces can set its gap. The melt's height is fixed by an assumed volume for each oxide, which the added thickness mostly repeats.", "note": "This is one small glass. Its step scatters from glass to glass by 0.6 to 1.2 V, depending on the layer, so only the mean of many is a prediction. A state's shares are as the DFT code divides it among the atoms, and another division would give other shares.", "zero_of_the_shifts": "The blank only adds HfO₂ to HfO₂, which should shift nothing, yet its vacuum step lies 0.26 ± 0.05 V from that of the stack with no layer, for an unknown cause. So the zero of these shifts is unsure by about that much, and those from the blank were mostly more negative than the measured ones. This layer's mean shift is negative from the blank and positive from the stack with no layer, so the calculation doesn't show which way it moves a threshold.", "threshold_shift_of_all_cells_V": {"mean": -0.205, "standard_error": 0.066, "cells": 126, "mean_from_the_stack_with_no_layer": 0.056}, "r2SCAN": {"vacuum_step_hafnia_less_silica_eV": -0.51, "slab_gap_eV": 3.465, "highest_filled_state_shares": {"Si": 0.0, "O": 0.94, "Hf": 0.06, "Nb": 0.0, "Sc": 0.0}, "lowest_empty_state_shares": {"Si": 0.01, "O": 0.33, "Hf": 0.03, "Nb": 0.55, "Sc": 0.08}, "threshold_shift_V": -0.894, "largest_force_left_eV_per_angstrom": 0.117, "dopants": {"Nb": {"effective_coordination_number": 4.46, "oxygen_bond_angstrom": 1.903, "share_of_its_oxygens_on_Si": 0.17, "share_of_its_oxygens_on_Hf": 0.62}, "Sc": {"effective_coordination_number": 4.61, "oxygen_bond_angstrom": 2.07, "share_of_its_oxygens_on_Si": 0.5, "share_of_its_oxygens_on_Hf": 0.3}}, "Si_O_Si_bridges": 43, "oxygens_on_one_Si": 10, "O_O_bonds": 0}, "structure_from_the_learned_potentials": {"cell_angstrom": [10.5, 10.5, 29.0], "elements": "Si O Si O O Si Si O Si O O O O Si O Si O O O O Si O Si O O Si Si Si O O O O Si O O Si O O O Si O O O Si O Si O O O O O O O Si Si O O O O O O O Si Si Si O Si O O Si O O O Hf O O O Hf Hf O Hf O O O O O O O O O O Hf O O O Hf O O O Hf O O O O O Hf O O O Hf O Hf O Hf Hf O Hf O O O O O Hf Hf O Hf Hf O O O Hf O Hf Hf O O Hf O O O Hf O Hf Hf O Nb O O O O O O Nb O O Nb O O Sc Nb O Nb O O Nb O Sc O O O", "tags": "00001100011011111111101000011110101011010100110101001100111000000000110012211121221212212221111111212211222122122122121112221111221221122122211111111111111111111111111111", "positions_angstrom": [[4.75, 7.036, 8.439], [2.42, 5.132, 5.694], [0.911, 1.338, 5.958], [9.968, 1.146, 5.189], [5.811, 10.485, 11.412], [7.152, 5.52, 9.072], [4.015, 5.354, 6.071], [6.361, 6.863, 8.649], [9.177, 10.267, 5.622], [9.933, 7.784, 9.243], [8.388, 0.593, 11.776], [8.077, 5.046, 7.792], [2.012, 3.909, 12.753], [4.524, 0.763, 10.754], [0.871, 2.651, 14.954], [8.881, 7.674, 10.443], [3.497, 4.551, 9.999], [8.113, 6.136, 10.301], [4.516, 0.806, 9.129], [1.852, 8.708, 9.651], [2.04, 4.73, 9.197], [4.184, 5.686, 7.68], [3.142, 8.623, 10.689], [8.884, 2.545, 7.904], [4.571, 6.675, 5.283], [6.017, 2.934, 6.046], [1.333, 4.062, 6.287], [7.303, 10.412, 10.778], [3.171, 7.97, 12.143], [7.914, 4.515, 16.475], [3.322, 10.241, 11.04], [9.097, 10.41, 7.262], [0.73, 3.781, 11.815], [2.568, 8.235, 5.302], [4.603, 2.376, 11.092], [8.727, 3.839, 6.931], [7.799, 8.893, 10.422], [7.111, 0.912, 9.47], [7.56, 3.459, 5.842], [7.446, 5.66, 15.39], [10.188, 4.301, 6.294], [3.514, 5.649, 14.106], [1.618, 2.688, 5.452], [0.97, 7.788, 8.655], [1.629, 6.277, 8.847], [9.282, 1.795, 11.121], [4.386, 8.223, 7.379], [8.345, 3.126, 11.121], [6.209, 0.022, 7.298], [9.793, 1.047, 9.745], [0.701, 8.116, 7.12], [10.209, 9.089, 5.102], [0.989, 4.093, 10.243], [4.804, 3.981, 10.795], [6.171, 10.5, 5.668], [0.667, 1.459, 7.558], [6.141, 4.48, 9.887], [5.228, 4.572, 12.301], [4.198, 7.654, 9.835], [5.818, 1.536, 5.207], [7.659, 10.104, 5.092], [1.819, 3.884, 7.808], [4.148, 8.184, 5.756], [5.887, 1.155, 8.408], [1.2, 8.951, 5.816], [4.926, 4.071, 5.654], [9.696, 1.158, 8.148], [5.078, 9.391, 5.167], [10.136, 4.933, 12.277], [4.768, 4.588, 13.918], [1.77, 10.483, 5.828], [5.759, 2.565, 7.617], [8.826, 9.156, 17.91], [4.214, 2.495, 23.483], [0.213, 9.498, 21.895], [6.653, 4.275, 20.233], [8.317, 5.582, 13.978], [5.397, 9.708, 19.632], [6.88, 7.745, 22.381], [10.431, 10.288, 15.507], [4.216, 5.994, 23.482], [3.07, 0.746, 23.905], [9.348, 0.725, 19.773], [5.513, 7.743, 23.853], [2.52, 0.897, 16.603], [0.216, 5.997, 21.895], [5.464, 9.497, 21.897], [6.45, 5.812, 18.309], [0.261, 4.245, 23.85], [7.99, 2.495, 22.092], [7.992, 5.995, 22.09], [0.572, 1.424, 16.427], [6.346, 7.772, 20.171], [1.091, 9.726, 18.228], [4.132, 4.1, 19.958], [2.607, 4.323, 18.563], [0.618, 5.423, 14.763], [4.119, 0.801, 20.097], [8.32, 4.245, 23.903], [0.001, 6.051, 19.756], [5.461, 2.496, 21.896], [3.072, 7.746, 23.904], [6.988, 2.694, 18.33], [3.947, 2.453, 18.124], [0.21, 2.494, 21.892], [9.465, 2.494, 23.48], [3.069, 4.246, 23.908], [4.73, 10.438, 15.579], [5.511, 4.244, 23.852], [9.468, 9.494, 23.483], [6.622, 0.725, 20.346], [9.465, 5.994, 23.48], [0.264, 0.746, 23.852], [3.297, 7.625, 14.146], [1.629, 4.245, 22.379], [2.742, 9.496, 22.093], [2.66, 0.609, 18.687], [5.464, 5.994, 21.895], [3.545, 9.222, 18.8], [9.149, 7.78, 20.033], [1.333, 4.259, 20.231], [8.322, 0.747, 23.907], [4.216, 9.495, 23.482], [6.879, 0.745, 22.382], [1.241, 5.866, 18.206], [10.285, 9.472, 19.769], [7.677, 7.571, 18.503], [3.612, 6.272, 18.69], [2.739, 2.496, 22.094], [2.743, 5.994, 22.093], [5.407, 2.352, 19.717], [5.512, 0.747, 23.854], [1.628, 0.744, 22.378], [2.226, 7.783, 17.915], [1.254, 7.72, 20.101], [7.991, 9.496, 22.099], [1.63, 7.745, 22.379], [1.394, 0.769, 20.298], [8.322, 7.742, 23.907], [0.263, 7.746, 23.851], [6.878, 4.245, 22.379], [9.293, 3.99, 19.581], [5.168, 5.825, 19.857], [10.432, 2.328, 19.861], [7.455, 9.983, 15.826], [9.56, 8.798, 16.11], [9.162, 8.026, 14.403], [2.647, 4.172, 16.491], [6.313, 2.151, 15.772], [5.86, 0.515, 18.004], [5.931, 8.527, 17.801], [9.126, 1.714, 17.011], [10.224, 6.768, 13.564], [3.125, 7.939, 16.139], [0.108, 2.272, 11.925], [5.774, 9.023, 15.92], [5.98, 5.142, 14.818], [5.278, 8.014, 14.426], [8.172, 4.802, 12.035], [1.947, 4.157, 14.754], [0.407, 7.777, 16.681], [7.293, 1.197, 16.918], [9.573, 7.47, 11.865], [4.051, 3.233, 14.46], [7.809, 4.417, 18.404], [1.246, 7.705, 13.78], [4.239, 1.914, 16.115], [8.99, 6.038, 18.326], [7.522, 7.116, 16.181], [1.162, 2.403, 18.249]]}, "structure_after_r2SCAN": {"cell_angstrom": [10.5, 10.5, 29.0], "elements": "Si O Si O O Si Si O Si O O O O Si O Si O O O O Si O Si O O Si Si Si O O O O Si O O Si O O O Si O O O Si O Si O O O O O O O Si Si O O O O O O O Si Si Si O Si O O Si O O O Hf O O O Hf Hf O Hf O O O O O O O O O O Hf O O O Hf O O O Hf O O O O O Hf O O O Hf O Hf O Hf Hf O Hf O O O O O Hf Hf O Hf Hf O O O Hf O Hf Hf O O Hf O O O Hf O Hf Hf O Nb O O O O O O Nb O O Nb O O Sc Nb O Nb O O Nb O Sc O O O", "tags": "00001100011011111111101000011110101011010100110101001100111000000000110012211121221212212221111111212211222122122122121112221111221221122122211111111111111111111111111111", "positions_angstrom": [[4.75, 7.036, 8.439], [2.42, 5.132, 5.694], [0.911, 1.338, 5.958], [9.968, 1.146, 5.189], [5.778, 10.42, 11.372], [7.132, 5.507, 9.061], [4.015, 5.354, 6.071], [6.361, 6.863, 8.649], [9.177, 10.267, 5.622], [9.906, 7.746, 9.154], [8.36, 0.51, 11.761], [8.077, 5.046, 7.792], [1.88, 3.942, 12.615], [4.505, 0.736, 10.734], [0.605, 2.58, 14.766], [8.868, 7.642, 10.364], [3.442, 4.515, 9.978], [8.086, 6.113, 10.28], [4.507, 0.79, 9.108], [1.83, 8.762, 9.591], [1.997, 4.733, 9.189], [4.184, 5.686, 7.68], [3.093, 8.634, 10.643], [8.884, 2.545, 7.904], [4.571, 6.675, 5.283], [6.017, 2.934, 6.046], [1.333, 4.062, 6.287], [7.273, 10.352, 10.755], [3.0, 7.931, 12.058], [7.654, 4.421, 16.278], [3.29, 10.237, 11.024], [9.097, 10.41, 7.262], [0.578, 3.792, 11.717], [2.568, 8.235, 5.302], [4.593, 2.347, 11.068], [8.727, 3.839, 6.931], [7.767, 8.844, 10.361], [7.097, 0.89, 9.47], [7.56, 3.459, 5.842], [7.222, 5.617, 15.243], [10.188, 4.301, 6.294], [3.284, 5.625, 14.002], [1.618, 2.688, 5.452], [0.97, 7.788, 8.655], [1.648, 6.293, 8.843], [9.215, 1.727, 11.092], [4.386, 8.223, 7.379], [8.241, 3.026, 11.053], [6.209, 0.022, 7.298], [9.769, 0.988, 9.73], [0.701, 8.116, 7.12], [10.209, 9.089, 5.102], [0.866, 4.126, 10.159], [4.741, 3.953, 10.778], [6.171, 10.5, 5.668], [0.667, 1.459, 7.558], [6.111, 4.488, 9.903], [5.102, 4.554, 12.275], [4.176, 7.66, 9.82], [5.818, 1.536, 5.207], [7.659, 10.104, 5.092], [1.819, 3.884, 7.808], [4.148, 8.184, 5.756], [5.887, 1.155, 8.408], [1.2, 8.951, 5.816], [4.926, 4.071, 5.654], [9.696, 1.158, 8.148], [5.078, 9.391, 5.167], [9.941, 4.893, 12.181], [4.541, 4.572, 13.866], [1.77, 10.483, 5.828], [5.759, 2.565, 7.617], [8.419, 9.122, 17.687], [3.729, 2.431, 23.198], [-0.272, 9.435, 21.61], [6.2, 4.208, 19.948], [8.073, 5.518, 13.833], [4.958, 9.636, 19.348], [6.395, 7.681, 22.095], [9.961, 10.22, 15.248], [3.731, 5.93, 23.197], [2.586, 0.682, 23.62], [8.891, 0.665, 19.529], [5.028, 7.68, 23.567], [2.2, 0.813, 16.352], [-0.269, 5.933, 21.609], [4.979, 9.434, 21.611], [6.042, 5.747, 18.015], [-0.224, 4.181, 23.564], [7.505, 2.431, 21.806], [7.507, 5.931, 21.804], [0.243, 1.284, 16.177], [5.902, 7.695, 19.913], [0.655, 9.752, 17.911], [3.688, 4.082, 19.714], [2.183, 4.261, 18.338], [0.38, 5.363, 14.626], [3.696, 0.748, 19.831], [7.835, 4.181, 23.617], [-0.419, 5.986, 19.492], [4.976, 2.432, 21.611], [2.587, 7.682, 23.619], [6.51, 2.601, 18.037], [3.533, 2.408, 17.895], [-0.274, 2.43, 21.607], [8.98, 2.43, 23.194], [2.584, 4.182, 23.622], [4.306, 10.421, 15.012], [5.026, 4.18, 23.567], [8.983, 9.43, 23.198], [6.162, 0.655, 19.98], [8.98, 5.93, 23.194], [-0.221, 0.682, 23.566], [3.073, 7.59, 14.044], [1.144, 4.181, 22.094], [2.257, 9.432, 21.807], [2.25, 0.579, 18.442], [4.979, 5.931, 21.61], [3.104, 9.172, 18.572], [8.726, 7.731, 19.791], [0.86, 4.193, 19.961], [7.837, 0.683, 23.622], [3.731, 9.432, 23.196], [6.394, 0.681, 22.096], [0.821, 5.805, 17.951], [9.842, 9.433, 19.47], [7.294, 7.508, 18.267], [3.181, 6.264, 18.46], [2.254, 2.432, 21.809], [2.258, 5.93, 21.807], [4.942, 2.331, 19.457], [5.027, 0.683, 23.569], [1.143, 0.681, 22.092], [1.804, 7.738, 17.691], [0.811, 7.696, 19.789], [7.506, 9.432, 21.813], [1.145, 7.681, 22.093], [0.938, 0.697, 20.02], [7.836, 7.678, 23.621], [-0.222, 7.683, 23.565], [6.393, 4.181, 22.093], [8.829, 3.873, 19.351], [4.75, 5.803, 19.56], [10.001, 2.244, 19.568], [7.079, 9.924, 15.588], [9.111, 8.711, 15.865], [8.84, 7.964, 14.119], [2.378, 4.226, 16.315], [6.137, 2.069, 15.406], [5.295, 0.435, 17.435], [5.576, 8.497, 17.584], [8.813, 1.668, 16.833], [10.05, 6.734, 13.455], [2.851, 7.985, 15.997], [0.032, 2.262, 11.856], [5.338, 9.113, 15.735], [5.72, 5.165, 14.77], [5.062, 7.926, 14.351], [7.972, 4.696, 11.961], [1.698, 4.079, 14.609], [-0.008, 7.73, 16.453], [6.991, 1.164, 16.65], [9.66, 7.475, 11.716], [3.823, 3.209, 14.375], [7.384, 4.326, 18.179], [1.036, 7.702, 13.716], [4.002, 1.726, 15.929], [8.561, 5.938, 18.148], [7.387, 7.065, 16.032], [0.795, 2.34, 17.983]]}, "run_times": ["melt and quench of 2 cells with the learned potential PET-MAD, 64 runs (170 atoms): 2,147 to 6,907 s each on 4 vCPUs (AMD EPYC, Intel Xeon).", "r²SCAN relaxation, 126 runs (170 atoms): 148 to 974 s each on 16 vCPUs (AMD EPYC, Intel Xeon).", "HSE06 single point, 4 runs (170 atoms): 543 to 800 s each on 16 vCPUs (AMD EPYC, Intel Xeon)."]}